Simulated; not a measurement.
{"reaction": "BH2 → BH + H", "what": "Loss of H from boron dihydride as a radical, in the gas", "about": "Each species is calculated as one uncharged molecule in vacuum, in its lowest form found, whatever its form in a real solid, liquid or vapour. Molecules are chosen to fill series, and some have never been made.", "series": ["Loss of H from MH2 as a radical, in the gas", "Loss of X from BX2 as a radical, in the gas", "Loss of H from BHₙ as a radical, in the gas"], "method": {"program": "The DFT code, in Gaussian basis sets, with all electrons and scalar relativity (X2C).", "structures": "Shapes, conformers and spins were searched with the learned potential OrbMol-v2. The lowest few of each spin were then relaxed in PBE0-D3(BJ), which also gave the harmonic vibrations. That used x2c-TZVPPall on C and H, and the energies' basis on other atoms.", "energies": "Single points on those structures, each with a search for lower electronic states, in x2c-TZVPPall (quadruple zeta from K on) with added diffuse functions, and with no counterpoise correction. Open shells are unrestricted, and so is a singlet where that lowers it. Each species has the spin that is lowest in ωB97M-V, which is the main method. ωB97M(2) is a double hybrid.", "CCSD(T)": "On restricted Hartree–Fock orbitals, in x2c-TZVPPall, plus MP2's change on going to x2c-QZVPPall with added diffuse functions. Hf to Hg instead have cc-pwCVTZ-PP and cc-pwCVQZ-PP, with core potentials. The valence is correlated, with any shells just under it, and the rest is frozen. It isn't extrapolated to a complete basis.", "thermal_terms": "An ideal gas at 1 bar, of rigid rotors with PBE0-D3(BJ)'s unscaled harmonic vibrations. The entropy of modes under about 100 cm⁻¹ is damped by Grimme's formula. Only one conformer counts, so entropies and free energies of floppy molecules are rough. All the methods share these terms, and the spin–orbit shift.", "charges_and_bond_orders": "Intrinsic charges and spin populations come from the DFT code's own form of intrinsic atomic orbitals, and bond orders are Wiberg–Mayer indices in similar orbitals.", "spin_orbit_coupling": "Only degenerate radicals' first-order lowering is counted, from their PBE0 orbitals, or for a free atom from the DFT code's built-in PBE atom."}, "check_against_measurements": "This reaction counts as unchecked, as the check had too few cases like it. On 36 measured main-group bond enthalpies (nearly all to H, halogens or alkyls, and none of them to Ga or In), ωB97M-V is off by a mean of 10 kJ/mol (3.1%), and passes the marks that were set beforehand.", "check_of_the_search": "Of 139 random reactions that were searched again, with 2.5 times the effort and other random starts, 0 of 263 species and 2 of 32 saddles came out over 4 kJ/mol lower. The largest fall in a barrier was 41 kJ/mol (13%). The reaction enthalpies moved by a mean of 0.1 kJ/mol (0.04%). That leaves out 1 whose repeat hadn't ended.", "doubts": ["Some of these results are doubtful; see the notes after them."], "products_less_reactants": {"enthalpy_at_298_K_kJ_per_mol": {"ωB97M-V": 340.8, "PBE0-D3(BJ)": 363.5, "r²SCAN-D4": 375.6, "ωB97M(2)": 349.2, "CCSD(T)": 332.0}, "agreement": "The 5 values agree on its sign. They span 44 kJ/mol, or 13% of ωB97M-V's.", "its_parts_kJ_per_mol": {"ωB97M-V electronic energy": 359.7, "spin–orbit shift": 0.0, "PBE0-D3(BJ) zero-point energy": -23.7, "heating to 298 K": 4.9}, "PBE0-D3(BJ)_entropy_at_298_K_J_per_mol_K": 92, "ωB97M-V_Gibbs_energy_at_1_bar_kJ_per_mol": {"298 K": 313, "500 K": 294, "700 K": 274}, "D3(BJ)_dispersion's_part_of_PBE0's_value_kJ_per_mol": 0.6}, "the_broken_bond_in_PBE0-D3(BJ)": {"ligand": "H", "distances_Å": {"B–H": 1.191}, "bond_order": 1.0, "relaxed_force_constant_N_per_m": 385, "ligand's_intrinsic_charge_e": 0.03, "ligand's_Bader_charge_e": -0.64, "electronic_energy_to_part_the_unrelaxed_fragments_kJ_per_mol": 383, "their_relaxation_afterwards_kJ_per_mol": {"the rest": -2, "the ligand": 0}}, "ceilings_on_the_rate": {"method": "A rough ceiling, as no path was searched: the equilibrium constant, times the rate at which the two products would rejoin if every collision of hard spheres 5 Å across did so, and at most kT/h. A barrier to rejoining, a change of spin or the need to line up makes the real rate lower, perhaps by powers of ten. It's the forward rate alone, in the high-pressure limit, so a small molecule at a reactor's pressure can be far slower, and a surface far faster. The rates aren't checked against measurements, and an error of 10 kJ/mol changes one 8-fold at 300 °C. The methods share their entropies, whose error can be tenfold too, and isn't in the spread.", "200 °C": {"log10_of_the_rate_per_s": {"ωB97M-V": -22.1, "PBE0-D3(BJ)": -24.6, "r²SCAN-D4": -26.0, "ωB97M(2)": -23.1, "CCSD(T)": -21.2}, "spread_across_methods_in_powers_of_ten": 4.8, "in_ωB97M-V": {"set_by": "the products' parting", "ΔH_kJ_per_mol": 343, "log10_of_the_prefactor_of_exp(−ΔH/RT)_per_s": 15.8}}, "300 °C": {"log10_of_the_rate_per_s": {"ωB97M-V": -15.6, "PBE0-D3(BJ)": -17.6, "r²SCAN-D4": -18.7, "ωB97M(2)": -16.3, "CCSD(T)": -14.7}, "spread_across_methods_in_powers_of_ten": 4.0, "in_ωB97M-V": {"set_by": "the products' parting", "ΔH_kJ_per_mol": 344, "log10_of_the_prefactor_of_exp(−ΔH/RT)_per_s": 15.8}}, "400 °C": {"log10_of_the_rate_per_s": {"ωB97M-V": -10.9, "PBE0-D3(BJ)": -12.7, "r²SCAN-D4": -13.6, "ωB97M(2)": -11.6, "CCSD(T)": -10.2}, "spread_across_methods_in_powers_of_ten": 3.4, "in_ωB97M-V": {"set_by": "the products' parting", "ΔH_kJ_per_mol": 346, "log10_of_the_prefactor_of_exp(−ΔH/RT)_per_s": 15.9}}}, "species": [{"species": "BH2", "name": "boron dihydride", "formula": "H2B", "spin": "doublet", "⟨S²⟩_in_ωB97M-V": 0.751, "starts_relaxed": {"by the learned potential": 8, "by DFT, until clearly higher": 3}, "in_PBE0-D3(BJ)": {"bonds_to_the_centre": [{"ligand": "H", "count": 2, "distances_Å": {"B–H": 1.191}, "bond_order": 1.0, "relaxed_force_constant_N_per_m": 385, "ligand's_intrinsic_charge_e": 0.03}], "angles_degrees": {"H–B–H": [129]}, "centre's_charge_e": {"intrinsic": -0.07, "Bader": 1.27}, "centre's_intrinsic_spin_population": 1.02, "dipole_moment_D": 0.5, "highest_filled_level_eV": -6.16, "orbital_gap_eV": 3.82, "zero_point_energy_kJ_per_mol": 37.8, "entropy_at_298_K_J_per_mol_K": 194, "strongest_harmonic_infrared_bands_[cm⁻¹,km/mol]": [[978, 8], [2583, 14], [2755, 93]], "atoms_Å": "B 0.000 0.000 0.000; H -1.164 -0.142 0.206; H 0.718 -0.601 -0.736"}}, {"species": "BH", "name": "boron monohydride", "formula": "HB", "spin": "singlet", "spins_tried": ["singlet", "triplet"], "starts_relaxed": {"by the learned potential": 18, "by DFT, until clearly higher": 2}, "in_PBE0-D3(BJ)": {"bonds_to_the_centre": [{"ligand": "H", "count": 1, "distances_Å": {"B–H": 1.234}, "bond_order": 1.0, "relaxed_force_constant_N_per_m": 301, "ligand's_intrinsic_charge_e": 0.01}], "centre's_charge_e": {"intrinsic": -0.01, "Bader": 0.68}, "dipole_moment_D": 1.41, "highest_filled_level_eV": -6.81, "orbital_gap_eV": 4.51, "zero_point_energy_kJ_per_mol": 14.1, "entropy_at_298_K_J_per_mol_K": 172, "strongest_harmonic_infrared_bands_[cm⁻¹,km/mol]": [[2352, 261]], "atoms_Å": "B 0.000 0.000 0.000; H -0.679 0.553 0.870"}}, {"species": "H", "name": "hydrogen atom", "formula": "H", "smiles": "[H]", "spin": "doublet", "⟨S²⟩_in_ωB97M-V": 0.75}], "notes_on_the_results": {"doubts": ["The DFT code warned of BH in r²SCAN-D4 (unstable start), so that method's value is less sure."]}, "run_times": ["search over shapes, conformers and spins, with the learned potential OrbMol-v2, 2 runs (2 to 3 atoms): 11 to 12 s each on 4 vCPUs (AMD EPYC).", "PBE0-D3(BJ) relaxations and vibrations, in the DFT code, 3 runs (1 to 3 atoms): 4 to 30 s each on 4 vCPUs (AMD EPYC, Intel Xeon).", "single points in four functionals, with PBE0's charges and bond orders, in the DFT code, 3 runs (1 to 3 atoms): 7 to 21 s each on 4 vCPUs (AMD EPYC, Intel Xeon).", "CCSD(T) in a triple-zeta basis, and MP2 in a quadruple-zeta one, in the DFT code, 3 runs (1 to 3 atoms): 2 to 8 s each on 4 vCPUs (AMD EPYC).", "PBE0-D3(BJ) single points of the two unrelaxed fragments, in the DFT code (2 atoms): 8 s on 4 vCPUs (AMD EPYC)."]}